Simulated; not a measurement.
{"step": "Ir(C2H4)2(acac)* → Ir(C2H4)2* + acac*", "covered_by": "CH3*, 12 in the cell, or 6.6 a nm²", "abbreviations": {"acac": "acetylacetonate, C5H7O2"}, "face": "Ir(211)", "about": "Part of a network of reactions for the thermal atomic layer deposition of Ir on itself. The slab was cut from the crystal at rev-vdW-DF2's lattice (a = 3.859 Å), and is 8.5 Å thick, with its lowest 50% of atoms held. It has (111) terraces three atoms wide, between (100) steps. In rev-vdW-DF2's tests of this slab with Cl, CO and an adatom, a finer k-mesh than the energies' moved an energy of adsorption by up to 0.008 eV (0.4%), a wider cell (where the site was the same) by 0.009 eV (0.5%), and more held layers by 0.02 eV (1.2%), where the percentages are of those energies' mean size.", "method": "Plane-wave PAW DFT in our DFT code. rev-vdW-DF2 made the structures and vibrations, from starts that learned potentials proposed, and r²SCAN+rVV10, optB88-vdW and RPBE are single points on those structures. optB88-vdW is close kin to rev-vdW-DF2, so their agreement shows little. RPBE has no dispersion, so it binds large fragments too weakly, to the slab and to each other. A star marks what is adsorbed. Energies are electronic, with no zero-point energy unless they say so. PET-MAD ran with D3 dispersion. The slab is Ir120, with its lowest 60 atoms held, in a cell of 1.82 nm² by 27.5 Å, with a dipole correction. Its k-mesh is 2×2 shifted for structures and 2×2 shifted for energies, which are extrapolated from a Gaussian smearing of 0.2 eV. Each energy had a search for lower electronic states. rev-vdW-DF2's also tested for a magnet, and the other methods have spin only where it found one. In a bond or a structure the slab's atoms are marked (s) and the layer's (l), and z is from the slab's highest atom under the layer alone. Atoms count as bonded within 1.22 times the sum of their covalent radii plus 0.1 Å, and hollows of different stacking aren't told apart. Wavenumbers are with the slab held still, so by the reduced mass the stretch of a bond to one of its atoms is too low, by up to about half where that atom is much the lighter. The layer is held still too, so the stretch of a heavy atom's bond to one of its light atoms can be several times too low. The layer's copies are spectators, and whatever the equation names is added to them. Every structure has that same count, which stay whole on the slab but are arranged anew, and its energy is taken against the layer alone, as its own search arranged it, which needn't be the lowest way. What is added can squeeze the spectators into the rest of a small cell, which can cost more than on a wide face at this coverage. Only a metal atom that is added, bare or in a complex, may bond to spectators, and not if one of its ligands is their like. Any other bond to one counts as another species, and so as another step. Whether such a layer would form, or last at a process's temperature, isn't tested here. Each reactant and product is at its lowest found, in a cell of its own with the whole layer. But Ir(C2H4)2(acac)* was sought by landing the free molecule, so a lower form may lie behind a barrier. A path may pass through such a form, and the values still count from the given one.", "the_layer_alone_in_rev-vdW-DF2": {"copies_by_their_bonds": {"C to 1 Ir": 10, "C to 2 Ir; H to 1 Ir": 2}}, "search": "The learned potential PET-MAD began 32 scans, tried tops in 96 further arrangements of the spectators, and refined the lowest. Another search began from a low pose of Ir(C2H4)2(acac)* that DFT had relaxed. DFT tried only the lowest few paths, and a lower one may exist. Moves between sites, of the spectators too, are taken to be faster than the step.", "known_errors": ["Against 15 barriers of small molecules on Ru, Rh, Ir and NiAl, derived from measurements (three are those of functionals that match molecular beams, one of them RPBE), the mean absolute error was 0.41 eV (46% of the mean size) in rev-vdW-DF2, 0.50 (55%) in r²SCAN+rVV10, 0.35 (39%) in optB88-vdW and 0.16 (18%) in RPBE. On average rev-vdW-DF2 put the 7 from the gas 0.56 eV (77%) too low, the 5 splittings on the surface 0.29 eV (31%) too low and the 3 recombinations 0.28 eV (22%) too high. In rev-vdW-DF2, 29 differences between them of over 0.2 eV (0.87 on average) were 58% off, and 86% had the right sign. So rev-vdW-DF2 missed our pass mark (0.2 eV and 25%, with differences under 50% off and 85% right in sign). RPBE met it. Trends between faces are barely tested. No measured case had a halogen, a precursor or a large ligand, or was on Mo or a silicide.", "In all 26 whole reactions that were checked against tabulated enthalpies (of metal halides, carbonyls and RuO₄), all four methods put the way from the gaseous precursor to the film too far uphill, by a mean 1.6 to 1.9 eV a molecule (47% to 57% of the mean size). Their spread doesn't show this error, and how it's shared among the steps is unknown.", "That check is of clean faces. Among spectators only two values were checked, water's binding among O on Ru and CO's barrier to burning among O on Rh (with 0.44 of a layer, against the measured 0.5), and the mean absolute error was 0.18 eV (20% of the mean size) in rev-vdW-DF2, 0.33 (37%) in r²SCAN+rVV10, 0.18 (21%) in optB88-vdW and 0.27 (30%) in RPBE. These are too few for a pass.", "A lower arrangement may exist. A fragment that is no step's reactant has seldom had such a start.", "Of 161 random states and tops on covered faces, a search twice as long from another seed found one lower by over 0.1 eV for 29 (18%), by 1.12 eV at most, and only a higher one for 25. It found one for 1 of the 2 that had none.", "In 14 random cases with no spin in the narrower cells, VASP's r²SCAN+rVV10 gave the saddles' heights over their two ends within 0.008 eV of this program's on average (1.0% of their mean size), and 0.04 eV at worst."], "outcome": "The top is a saddle that was converged on DFT's forces, with a negative curvature along its mode. DFT relaxations from its two sides gave the structures before and after it. Those could stop at 0.05 eV/Å, so either may be a shelf and no true minimum. It's the highest point of a path of several stages, not all of which DFT followed. The reactants are still whole on both sides of this saddle, so it only changes how they're bound. A further search went on from there towards the products, and its top lies 0.34 eV lower in rev-vdW-DF2.", "top_above_the_reactants_eV": {"covered": {"rev-vdW-DF2": 0.83, "r²SCAN+rVV10": 0.45, "optB88-vdW": 1.02, "RPBE": 3.6, "range": "3.15 eV, 214% of their mean size (0.57 eV without RPBE)"}}, "top_above_the_free_molecule_eV": {"covered": {"rev-vdW-DF2": 0.07, "r²SCAN+rVV10": -0.44, "optB88-vdW": 0.0, "RPBE": 4.01, "range": "4.45 eV, 394% of their mean size (0.51 eV without RPBE)", "signs": "differ"}, "clean": {"rev-vdW-DF2": -3.16, "r²SCAN+rVV10": -3.75, "optB88-vdW": -3.17, "RPBE": -0.71}}, "rise_of_the_top_from_the_clean_face_eV": {"rev-vdW-DF2": 3.23, "r²SCAN+rVV10": 3.31, "optB88-vdW": 3.18, "RPBE": 4.72, "range": "1.54 eV, 43% of their mean size (0.13 eV without RPBE)", "signs": "agree"}, "rates": {"about": "By transition-state theory, at kT/h over the highest in free energy of the top and the two sides, with no tunnelling, diffusion or count of equivalent paths. Where two fragments meet, a constant is per site, and is to be multiplied by both coverages. The adsorbate's atoms vibrate harmonically on a rigid slab, with imaginary modes and those under 50 cm⁻¹ raised to that, which understates the entropy of what is loosely bound. They leave out the layer's own vibrations and the entropy of its arrangements. The products apart have no energy here, so no rise to them is counted.", "°C": [200, 300, 400], "forward": {"rev-vdW-DF2_zero_point_change_to_the_top_eV": -0.05, "rev-vdW-DF2_prefactor_over_the_top_at_300_°C_per_s": "2.9e+10", "log10_rate_constant_per_s": {"rev-vdW-DF2": [2.2, 3.6, 4.6], "r²SCAN+rVV10": [6.2, 6.9, 7.4], "optB88-vdW": [0.1, 1.9, 3.2], "RPBE": [-27.4, -20.8, -16.1], "range": [33.6, 27.7, 23.5], "range_without_RPBE": [6.1, 5.0, 4.2]}}, "from_the_gas": {"about": "Of an ideal gas that is trapped at every collision, and then either leaves or takes this step, on 15 sites a nm². It assumes a free way to where the path begins, which may be a ready hole in the layer, so the real chance may be orders of magnitude lower.", "collisions_per_site_and_s_at_10_Pa": [4300.0, 3900.0, 3600.0], "log10_chance_per_collision_if_the_way_in_is_free": {"rev-vdW-DF2": [-8.9, -8.7, -8.5], "r²SCAN+rVV10": [-3.5, -4.2, -4.6], "optB88-vdW": [-8.2, -8.0, -7.9], "RPBE": [-50.8, -43.2, -37.9], "range": [47.3, 39.0, 33.3], "range_without_RPBE": [5.4, 4.5, 3.9]}}}, "in_rev-vdW-DF2": {"apart": {"Ir(C2H4)2(acac)*": "it lies clear of the slab"}, "along_the_path": {"before": {"eV_against_the_top_on_the_structures_mesh": -0.05, "parting_Ir1–O27_Å": 2.34, "bonded": "Ir to 3 Ir; C to 1 Ir (×2); O to 1 Ir"}, "top": {"eV_against_the_top_on_the_structures_mesh": 0.0, "parting_Ir1–O27_Å": 2.37, "bonded": "Ir to 3 Ir; C to 1 Ir (×2); O to 1 Ir"}, "after": {"eV_against_the_top_on_the_structures_mesh": -0.15, "parting_Ir1–O27_Å": 2.31, "bonded": "Ir to 3 Ir; O to 1 Ir; C to 1 Ir"}}, "at_the_top": {"bonds_to_the_slab_Å": {"Ir1–Ir(s)": [2.71, 2.77, 2.77], "C18–Ir(s)": [2.28], "O19–Ir(s)": [2.02], "C20–Ir(s)": [2.18]}, "own_bonds_Å": {"Ir1–C2": 2.16, "Ir1–C5": 2.15, "C2–C5": 1.42, "Ir1–C8": 2.12, "Ir1–C11": 2.13, "C8–C11": 1.42, "C14–C18": 1.51, "C18–O19": 1.36, "C18–C20": 1.46, "C20–C22": 1.45, "C22–C23": 1.51, "C22–O27": 1.25}, "bader_charge_e": -0.12, "bader_charges_e": {"Ir1": 0.55, "C2": -0.08, "C5": -0.09, "C8": -0.08, "C11": -0.08, "C14": 0.04, "C18": 0.5, "O19": -0.99, "C20": -0.12, "C22": 0.86, "C23": -0.0, "O27": -1.11}, "work_function_eV": {"the_layer_alone": 4.72, "with_it": 4.24}, "wavenumbers_cm-1": "58i 58 81 83 113 116 124 131 139 154 179 187 192 203 227 244 250 270 278 325 374 384 418 439 480 492 510 559 595 637 735 752 801 807 816 877 891 901 929 948 952 977 984 986 988 1002 1005 1119 1164 1179 1185 1193 1202 1231 1327 1346 1383 1398 1410 1412 1415 1418 1425 1458 1474 1524 2902 2922 2927 2989 2995 3010 3027 3029 3046 3051 3080 3087 3089 3089 3122", "to_the_nearest_spectators_Å": ["H16–H(l) 1.87", "H3–H(l) 1.95", "H17–H(l) 2.04"], "structure_Å": "Ir1 0.00 0.00 1.87; C2 1.43 -0.36 3.45; H3 1.57 -1.41 3.70; H4 2.34 0.19 3.20; C5 0.31 0.33 3.98; H6 0.36 1.41 4.17; H7 -0.41 -0.20 4.61; C8 -1.80 -0.98 2.41; H9 -2.50 -0.91 1.58; H10 -2.17 -0.63 3.38; C11 -0.75 -1.93 2.35; H12 -0.30 -2.33 3.27; H13 -0.71 -2.63 1.50; C14 2.39 3.85 2.94; H15 2.28 3.33 3.91; H16 2.30 4.93 3.12; H17 3.39 3.63 2.56; C18 1.33 3.30 2.03; O19 1.54 1.97 1.85; C20 -0.02 3.84 2.13; H21 -0.04 4.82 2.62; C22 -1.19 3.06 2.49; C23 -2.18 3.75 3.41; H24 -3.11 3.18 3.49; H25 -1.72 3.83 4.41; H26 -2.38 4.78 3.07; O27 -1.42 1.87 2.16; Ir(s) -0.78 -0.26 -0.77; Ir(s) 1.15 1.49 -0.07; Ir(s) 1.60 -1.17 -0.05; Ir(s) 0.57 4.15 0.05; H(l) 1.39 6.29 2.22; H(l) 2.40 -2.15 2.10; H(l) 4.59 2.49 1.36"}}, "notes": ["Ir(C2H4)2(acac)* is bound differently on the clean face (Ir to 2 Ir; C to 1 Ir (×3); H to 1 Ir; O to 1 Ir (×2)), so the two faces' values are of unlike states.", "Where a top lies below the reactants or the products, the barrier is only the rise to the higher of those.", "In RPBE the reactant lies above the free molecule at this structure, so barriers and rates from that state mean little there."], "doubts": ["The barrier to getting through the layer from the gas has no estimate here, and may be what limits this step.", "Some of these results are doubtful; see the notes after them."], "notes_on_the_results": {"doubts": ["On PET-MAD 16 of 112 starts of Ir(C2H4)2(acac)* on the clean face broke up, so it may split as it lands. Its state is only the lowest that stayed whole."]}, "run_times": ["a search for a fragment's layers with the learned potential PET-MAD (240 atoms): 7,688 s on 16 vCPUs (Intel Xeon).", "anneals by molecular dynamics, and relaxations with a learned potential, and not DFT (168 atoms): 104 s on one shared H100.", "relaxations with a learned potential, and not DFT (168 atoms): 2 s on one shared H100.", "rev-vdW-DF2 relaxation of a slab in our DFT code, 4 runs (168 atoms): 283 to 827 s each on 16 vCPUs (AMD EPYC, Intel Xeon).", "rev-vdW-DF2 single point on a slab in our DFT code, with a search for lower electronic states, 4 runs (168 to 195 atoms): 118 to 753 s each on 16 vCPUs (AMD EPYC, Intel Xeon).", "a search for a fragment's poses with the learned potential PET-MAD (147 atoms): 2,318 s on 16 vCPUs (AMD EPYC).", "a search for a step's saddles with the learned potential PET-MAD, 4 runs (147 to 195 atoms): 3,920 to 10,993 s each on 16 vCPUs (AMD EPYC).", "a search for a fragment's poses among spectators with the learned potential PET-MAD (195 atoms): 2,660 s on 16 vCPUs (AMD EPYC).", "rev-vdW-DF2 search for a saddle and its ends in our DFT code, with the learned potential PET-MAD choosing the steps, 3 runs (195 atoms): 3,414 to 8,812 s each on 16 vCPUs (AMD EPYC, Intel Xeon).", "r²SCAN+rVV10 single point on a slab in our DFT code, with a search for lower electronic states, 2 runs (168 to 195 atoms): 385 to 702 s each on 16 vCPUs (AMD EPYC, Intel Xeon).", "optB88-vdW single point on a slab in our DFT code, with a search for lower electronic states, 2 runs (168 to 195 atoms): 99 to 137 s each on 16 vCPUs (AMD EPYC, Intel Xeon).", "RPBE single point on a slab in our DFT code, with a search for lower electronic states, 2 runs (168 to 195 atoms): 97 to 141 s each on 16 vCPUs (Intel Xeon).", "rev-vdW-DF2 force constants of an adsorbate by finite differences in our DFT code, 5 runs (195 atoms): 2,403 to 5,800 s each on 16 vCPUs (Intel Xeon)."]}